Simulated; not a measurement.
{"material": "amorphous SiO₂/largely crystalline HfO₂ with an oxide layer of 75% Sr and 25% Ga", "family": "dipole layers between amorphous silica and largely crystalline hafnia", "design": {"dopant": "Sr", "codopant": "Ga", "share": 25}, "added_cations_1e14_per_cm2": {"Ga": 1.81, "Sr": 5.44}, "method": "Learned potentials made this structure. NEP89 quenched the two films, and PET-MAD relaxed them, and then, with every mass set to 25 u, melted the middle of the stack at 5000 K, held it at 3200 K for 4.5 ps, cooled it to 1400 K in 9 ps and then to 100 K, and relaxed it. r²SCAN at 500 eV (PAW, Γ point, dipole correction) then relaxed it for up to 12 steps, towards 0.12 eV/Å. Atoms tagged 0 stayed where the potentials put them, and those tagged 2 moved as one body. The undoped stacks' and crystalline oxides' values were calculated beforehand in the DFT code, with the same PAW files. A threshold shift is the vacuum step of a blank, which is the same stack with a layer of HfO₂, less this stack's.", "check_against_measurements": "This method missed its check: for six elements, differences between mean shifts were 0.32 V off, where 0.25 was allowed and predicting no change gives 0.44. That supports a large change's direction, and not its size. The other quantities are unchecked. No measured shift was compared for Ga. Measured with Sr alone, in other stacks: the most negative of five caps of unknown dose (Kirsch et al., Applied Physics Letters, 2008), whose shifts were 0.25 to 0.6 V in size (Sivasubramani et al., VLSI Symposium 2007).", "limits": "There is no silicon channel, gate metal or fixed charge, and the layer was put at the interface by hand. The potentials have no explicit long-range electrostatics. PET-MAD's energies favour large dipoles more than r²SCAN's do, so it probably exaggerates differences between layers. The slab's free faces can set its gap. The melt's height is fixed by an assumed volume for each oxide, which the added thickness mostly repeats.", "note": "This is one small glass. Its step scatters from glass to glass by 0.6 to 1.2 V, depending on the layer, so only the mean of many is a prediction. A state's shares are as the DFT code divides it among the atoms, and another division would give other shares.", "zero_of_the_shifts": "The blank only adds HfO₂ to HfO₂, which should shift nothing, yet its vacuum step lies 0.26 ± 0.05 V from that of the stack with no layer, for an unknown cause. So the zero of these shifts is unsure by about that much, and those from the blank were mostly more negative than the measured ones.", "threshold_shift_of_all_cells_V": {"mean": -0.777, "standard_error": 0.074, "cells": 128, "mean_from_the_stack_with_no_layer": -0.512}, "r2SCAN": {"vacuum_step_hafnia_less_silica_eV": 0.143, "slab_gap_eV": 3.61, "highest_filled_state_shares": {"O": 0.92, "Si": 0.0, "Hf": 0.05, "Sr": 0.03, "Ga": 0.0}, "lowest_empty_state_shares": {"O": 0.7, "Si": 0.23, "Hf": 0.0, "Sr": 0.07, "Ga": 0.0}, "threshold_shift_V": -1.059, "largest_force_left_eV_per_angstrom": 0.08, "dopants": {"Ga": {"effective_coordination_number": 4.4, "oxygen_bond_angstrom": 1.905, "share_of_its_oxygens_on_Si": 0.11, "share_of_its_oxygens_on_Hf": 0.89}, "Sr": {"effective_coordination_number": 4.89, "oxygen_bond_angstrom": 2.512, "share_of_its_oxygens_on_Si": 0.67, "share_of_its_oxygens_on_Hf": 0.38}}, "Si_O_Si_bridges": 44, "oxygens_on_one_Si": 8, "O_O_bonds": 0}, "structure_from_the_learned_potentials": {"cell_angstrom": [10.5, 10.5, 29.0], "elements": "O O O O O O O O O O Si O O Si O Si O Si Si Si O O Si O Si Si O O O O O O O O O Si Si Si Si O O O O Si Si Si Si O O O O O O Si O Si Si Si O Si Si O O O Si O O O O O O O O O Hf O O Hf O O O O Hf Hf O Hf Hf O O O O O O O Hf Hf Hf O O O Hf O O O O Hf O O O O O Hf Hf O O O O Hf O O O Hf Hf O O Hf Hf O O O Hf O Hf O O Hf Hf O Hf O Hf O O O Sr Ga O Sr O Sr O O O O Ga O Sr Sr O O Sr", "tags": "11111101011001100110110011000111111010000000110010101101010001010100000021221212222211112112111112211221111222121222221121212211222221111121221111111111111111111", "positions_angstrom": [[4.614, 4.61, 12.001], [0.754, 5.252, 13.269], [9.37, 10.088, 10.72], [1.37, 0.507, 10.019], [9.838, 5.044, 11.148], [8.799, 4.034, 13.67], [4.453, 9.65, 6.788], [9.844, 10.371, 13.226], [8.537, 1.467, 6.339], [8.177, 6.962, 10.632], [4.912, 6.204, 12.231], [7.376, 3.233, 5.026], [0.946, 4.693, 7.028], [4.126, 3.067, 12.067], [5.721, 0.12, 10.642], [6.876, 3.673, 8.95], [5.668, 2.308, 6.551], [5.976, 0.668, 12.212], [1.78, 2.11, 10.315], [7.638, 4.477, 6.067], [7.526, 4.603, 10.048], [6.971, 2.108, 9.432], [7.037, 1.801, 5.811], [3.736, 7.984, 8.847], [1.63, 2.096, 13.208], [10.427, 10.317, 9.541], [4.227, 7.091, 6.44], [0.634, 2.072, 6.619], [2.06, 8.692, 6.921], [7.776, 8.778, 12.379], [3.073, 2.856, 13.28], [5.052, 7.013, 10.806], [7.605, 0.802, 12.445], [0.976, 2.469, 11.71], [8.985, 6.565, 13.116], [10.15, 5.696, 7.052], [7.789, 7.184, 12.206], [1.544, 3.213, 7.357], [5.978, 0.838, 9.198], [6.539, 0.26, 5.434], [0.088, 8.867, 8.754], [5.784, 6.479, 8.417], [7.687, 3.846, 7.565], [4.573, 2.698, 7.677], [0.836, 9.697, 13.477], [4.424, 6.561, 9.358], [0.469, 8.68, 7.172], [9.09, 5.178, 5.926], [3.236, 5.558, 9.562], [5.279, 3.87, 8.592], [5.218, 10.173, 13.174], [10.352, 9.984, 6.396], [3.329, 2.422, 10.765], [8.67, 10.096, 12.167], [9.738, 0.863, 8.526], [9.722, 5.047, 12.888], [5.798, 6.813, 6.809], [8.8, 5.597, 10.013], [4.536, 1.378, 8.633], [9.944, 0.983, 6.926], [3.575, 8.362, 7.258], [6.426, 6.5, 12.825], [6.461, 5.6, 5.98], [1.892, 0.452, 13.166], [6.073, 9.755, 6.651], [5.477, 2.21, 12.274], [9.519, 5.755, 8.545], [6.605, 8.215, 6.499], [3.15, 3.108, 7.016], [6.627, 10.364, 8.067], [1.504, 2.949, 8.945], [10.481, 7.232, 6.654], [4.697, 1.343, 22.156], [9.887, 0.061, 20.346], [1.195, 8.064, 23.546], [1.192, 9.318, 21.963], [0.745, 2.435, 14.493], [6.444, 5.479, 22.446], [4.666, 2.309, 18.255], [1.197, 6.592, 22.158], [6.443, 4.104, 23.916], [8.191, 9.32, 21.963], [9.944, 5.481, 22.446], [4.697, 2.812, 23.548], [6.645, 1.104, 16.348], [1.183, 3.877, 19.782], [9.92, 1.314, 18.577], [6.725, 8.0, 19.72], [8.194, 6.595, 22.156], [9.95, 7.365, 17.003], [2.818, 2.576, 19.887], [1.198, 4.066, 21.966], [4.726, 4.991, 18.28], [10.018, 0.925, 16.412], [9.704, 9.292, 16.452], [1.084, 9.171, 19.876], [3.022, 1.085, 18.394], [2.946, 1.664, 23.974], [2.944, 4.105, 23.924], [4.442, 7.438, 19.071], [8.172, 3.923, 19.784], [9.94, 1.666, 23.973], [2.947, 6.916, 23.974], [6.445, 5.22, 20.344], [1.066, 10.41, 18.341], [6.208, 6.397, 18.544], [9.821, 7.972, 19.692], [6.444, 9.356, 23.921], [8.195, 1.348, 22.147], [4.695, 6.594, 22.154], [8.225, 8.967, 15.357], [9.942, 0.23, 22.447], [4.638, 3.715, 19.828], [6.443, 6.913, 23.973], [9.945, 6.916, 23.972], [4.701, 9.319, 21.961], [4.692, 4.067, 21.965], [2.944, 0.23, 22.446], [3.013, 10.217, 20.208], [9.939, 5.258, 20.317], [1.194, 1.342, 22.163], [4.883, 9.176, 19.832], [4.696, 8.064, 23.546], [1.88, 7.695, 19.06], [2.945, 9.357, 23.915], [8.195, 2.814, 23.542], [6.419, 1.336, 18.268], [6.464, 2.76, 19.929], [8.195, 4.072, 21.96], [6.449, 1.663, 23.971], [8.194, 8.064, 23.547], [9.943, 4.107, 23.917], [6.447, 0.227, 22.445], [2.923, 5.112, 20.295], [1.076, 2.484, 17.958], [2.945, 6.231, 18.276], [8.261, 9.212, 19.886], [8.547, 10.126, 18.118], [1.195, 2.815, 23.55], [6.52, 0.025, 20.201], [2.946, 5.477, 22.451], [9.94, 9.357, 23.918], [1.041, 5.25, 18.281], [6.363, 7.218, 16.798], [8.145, 6.393, 15.64], [9.995, 6.361, 18.653], [8.204, 5.46, 18.319], [3.586, 9.199, 11.709], [3.66, 6.9, 12.934], [5.746, 9.431, 15.764], [3.15, 6.695, 16.471], [0.766, 9.197, 15.01], [9.968, 2.754, 20.029], [2.794, 1.03, 16.423], [1.178, 1.73, 16.16], [1.312, 8.517, 12.491], [8.408, 1.901, 14.822], [1.794, 6.893, 14.732], [8.238, 2.436, 18.215], [4.785, 10.267, 18.168], [1.643, 6.182, 11.233]]}, "structure_after_r2SCAN": {"cell_angstrom": [10.5, 10.5, 29.0], "elements": "O O O O O O O O O O Si O O Si O Si O Si Si Si O O Si O Si Si O O O O O O O O O Si Si Si Si O O O O Si Si Si Si O O O O O O Si O Si Si Si O Si Si O O O Si O O O O O O O O O Hf O O Hf O O O O Hf Hf O Hf Hf O O O O O O O Hf Hf Hf O O O Hf O O O O Hf O O O O O Hf Hf O O O O Hf O O O Hf Hf O O Hf Hf O O O Hf O Hf O O Hf Hf O Hf O Hf O O O Sr Ga O Sr O Sr O O O O Ga O Sr Sr O O Sr", "tags": "11111101011001100110110011000111111010000000110010101101010001010100000021221212222211112112111112211221111222121222221121212211222221111121221111111111111111111", "positions_angstrom": [[4.72, 4.611, 11.936], [0.887, 5.249, 13.154], [9.4, 10.091, 10.706], [1.404, 0.519, 9.968], [9.885, 4.982, 11.086], [8.981, 4.031, 13.683], [4.453, 9.65, 6.788], [9.988, 10.362, 13.185], [8.537, 1.467, 6.339], [8.232, 6.961, 10.608], [4.982, 6.202, 12.208], [7.376, 3.233, 5.026], [0.946, 4.693, 7.028], [4.219, 3.074, 11.999], [5.788, 0.105, 10.635], [6.876, 3.673, 8.95], [5.668, 2.308, 6.551], [6.081, 0.672, 12.207], [1.827, 2.108, 10.297], [7.638, 4.477, 6.067], [7.532, 4.604, 10.041], [6.975, 2.109, 9.409], [7.037, 1.801, 5.811], [3.736, 7.984, 8.847], [1.765, 2.075, 13.141], [10.456, 10.324, 9.537], [4.227, 7.091, 6.44], [0.634, 2.072, 6.619], [2.06, 8.692, 6.921], [7.88, 8.769, 12.395], [3.19, 2.857, 13.221], [5.096, 7.022, 10.783], [7.708, 0.805, 12.434], [1.039, 2.466, 11.69], [9.103, 6.52, 13.018], [10.15, 5.696, 7.052], [7.88, 7.18, 12.192], [1.544, 3.213, 7.357], [5.978, 0.838, 9.198], [6.539, 0.26, 5.434], [0.088, 8.867, 8.754], [5.784, 6.479, 8.417], [7.687, 3.846, 7.565], [4.573, 2.698, 7.677], [0.991, 9.656, 13.284], [4.438, 6.567, 9.36], [0.469, 8.68, 7.172], [9.09, 5.178, 5.926], [3.259, 5.557, 9.55], [5.279, 3.87, 8.592], [5.344, 10.153, 13.153], [10.352, 9.984, 6.396], [3.382, 2.442, 10.711], [8.764, 10.094, 12.178], [9.738, 0.863, 8.526], [9.854, 5.011, 12.808], [5.798, 6.813, 6.809], [8.821, 5.58, 10.01], [4.536, 1.378, 8.633], [9.944, 0.983, 6.926], [3.575, 8.362, 7.258], [6.504, 6.509, 12.779], [6.461, 5.6, 5.98], [2.039, 0.437, 13.043], [6.073, 9.755, 6.651], [5.56, 2.205, 12.192], [9.519, 5.755, 8.545], [6.605, 8.215, 6.499], [3.15, 3.108, 7.016], [6.627, 10.364, 8.067], [1.504, 2.949, 8.945], [10.481, 7.232, 6.654], [5.197, 1.076, 21.898], [10.374, -0.211, 20.091], [1.695, 7.797, 23.288], [1.692, 9.051, 21.704], [0.946, 2.392, 14.467], [6.943, 5.212, 22.187], [5.163, 2.035, 18.02], [1.697, 6.325, 21.9], [6.943, 3.837, 23.658], [8.691, 9.053, 21.705], [10.444, 5.214, 22.187], [5.196, 2.545, 23.289], [7.063, 0.814, 16.142], [1.674, 3.621, 19.527], [10.384, 1.064, 18.376], [7.201, 7.747, 19.481], [8.694, 6.328, 21.897], [10.499, 7.114, 16.702], [3.304, 2.301, 19.634], [1.697, 3.799, 21.708], [5.204, 4.724, 18.027], [10.449, 0.666, 16.226], [10.066, 9.061, 16.257], [1.577, 8.92, 19.62], [3.518, 0.828, 18.142], [3.446, 1.398, 23.715], [3.444, 3.838, 23.666], [4.916, 7.167, 18.876], [8.664, 3.685, 19.521], [10.44, 1.399, 23.715], [3.446, 6.649, 23.715], [6.946, 4.948, 20.081], [1.537, 10.154, 18.085], [6.672, 6.147, 18.332], [10.287, 7.737, 19.356], [6.944, 9.089, 23.663], [8.695, 1.08, 21.889], [5.194, 6.327, 21.896], [8.59, 8.658, 15.208], [10.442, -0.037, 22.188], [5.128, 3.443, 19.576], [6.943, 6.646, 23.714], [10.444, 6.648, 23.713], [5.2, 9.052, 21.702], [5.191, 3.8, 21.706], [3.444, -0.037, 22.187], [3.496, 9.951, 19.94], [10.453, 5.017, 20.033], [1.693, 1.075, 21.904], [5.364, 8.917, 19.595], [5.196, 7.797, 23.287], [2.339, 7.394, 18.868], [3.445, 9.09, 23.656], [8.694, 2.547, 23.284], [6.922, 1.053, 18.059], [6.975, 2.498, 19.668], [8.694, 3.805, 21.702], [6.949, 1.396, 23.712], [8.693, 7.797, 23.288], [10.443, 3.84, 23.659], [6.947, -0.04, 22.187], [3.412, 4.833, 20.024], [1.522, 2.245, 17.769], [3.451, 5.986, 18.034], [8.734, 8.943, 19.66], [8.943, 9.92, 17.91], [1.694, 2.548, 23.292], [6.998, -0.237, 19.952], [3.445, 5.21, 22.192], [10.439, 9.09, 23.66], [1.552, 4.982, 17.982], [6.773, 6.935, 16.58], [8.583, 6.082, 15.518], [10.529, 6.113, 18.383], [8.701, 5.232, 18.05], [3.741, 9.179, 11.678], [3.73, 6.903, 12.9], [6.099, 9.139, 15.573], [3.645, 6.581, 16.263], [1.067, 9.036, 14.763], [10.433, 2.507, 19.807], [3.226, 0.849, 16.175], [1.587, 1.517, 15.992], [1.372, 8.591, 12.147], [8.778, 1.878, 14.875], [1.981, 6.707, 14.805], [8.731, 2.222, 17.916], [5.25, 9.994, 17.92], [1.662, 6.299, 11.168]]}, "run_times": ["melt and quench of 2 cells with the learned potential PET-MAD, 64 runs (161 atoms): 2,079 to 7,228 s each on 4 vCPUs (AMD EPYC, Intel Xeon).", "r²SCAN relaxation, 128 runs (161 atoms): 100 to 903 s each on 16 vCPUs (AMD EPYC, Intel Xeon).", "HSE06 single point, 4 runs (161 atoms): 386 to 603 s each on 16 vCPUs (AMD EPYC)."]}